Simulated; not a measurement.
{"material": "amorphous Hf₅₅Ta₃₄Y₁₁ oxide", "nominal_atomic_percent": {"Hf": 17.66, "O": 67.9, "Ta": 10.91, "Y": 3.53}, "how_its_cells_were_made": "The learned potential PET-MAD-S 1.6 cooled 6 melts of about 98 atoms (starting temperature 4300 to 4500 K) at 95 to 99 K/ps, with its pressure corrected to DFT's, to 45% of their starting temperature, and then to 300 K in a few ps. VASP, in r²SCAN+rVV10 without spin, then relaxed each glass's atoms and volume at 0 K. Springs kept the hot anions from pairing. So fast a quench leaves more disorder than a real glass has, and the composition may really crystallise or unmix.", "cell": "Number 5 of 6. One cell's values scatter about the glass's.", "atoms_in_the_cell": {"Hf": 17, "O": 66, "Ta": 11, "Y": 3}, "structure": {"method": "A learned potential's quench, last relaxed in r²SCAN+rVV10 by our DFT code.", "cubic_cell_side_angstrom": 10.734, "positions_angstrom": {"Hf": [[8.62, 6.62, 10.42], [4.54, 3.0, 0.24], [3.1, 4.7, 2.55], [8.99, 10.34, 4.8], [1.3, 4.53, 5.15], [0.15, 6.51, 1.88], [10.71, 2.38, 2.88], [1.01, 7.85, 4.93], [7.07, 1.19, 10.36], [3.15, 6.46, 7.79], [0.75, 10.0, 2.5], [7.37, 8.66, 1.83], [7.03, 1.37, 6.9], [1.14, 10.02, 7.33], [10.61, 6.53, 7.72], [7.05, 2.27, 3.07], [5.08, 4.26, 5.7]], "O": [[0.36, 2.42, 0.79], [9.9, 5.29, 0.71], [6.08, 6.28, 8.66], [8.29, 10.19, 6.67], [7.72, 1.23, 4.78], [7.04, 7.91, 6.44], [5.77, 10.41, 6.65], [1.64, 3.17, 6.7], [6.59, 10.18, 0.76], [4.11, 8.08, 7.01], [9.12, 7.78, 1.45], [7.68, 9.11, 3.85], [7.16, 2.64, 8.84], [1.38, 5.49, 8.49], [8.89, 5.56, 8.58], [10.4, 9.0, 3.93], [5.35, 6.17, 5.15], [10.67, 0.5, 6.13], [10.35, 2.86, 8.95], [1.07, 1.17, 8.3], [3.41, 6.56, 3.18], [1.84, 6.36, 6.09], [6.36, 3.67, 4.16], [9.82, 0.51, 3.0], [8.88, 3.19, 2.99], [5.27, 4.17, 9.54], [3.7, 2.69, 2.16], [5.27, 2.38, 6.68], [10.29, 5.09, 6.31], [3.68, 6.52, 9.72], [1.65, 8.16, 8.33], [3.61, 0.67, 4.91], [3.34, 4.23, 4.58], [1.04, 8.22, 1.24], [4.47, 8.05, 0.87], [6.8, 7.39, 0.35], [3.77, 10.19, 1.89], [4.85, 1.01, 10.23], [5.97, 7.57, 2.8], [3.87, 4.68, 7.26], [1.31, 3.87, 3.15], [4.72, 8.92, 4.44], [0.78, 10.56, 0.52], [2.83, 9.58, 10.05], [10.6, 2.93, 4.97], [6.98, 4.53, 6.71], [2.18, 8.79, 3.37], [7.31, 5.07, 10.55], [2.12, 9.3, 5.76], [10.54, 8.23, 6.53], [8.8, 2.5, 6.79], [8.99, 0.91, 10.66], [1.78, 5.5, 1.2], [5.52, 9.08, 9.15], [3.1, 0.08, 7.48], [8.08, 6.24, 4.34], [4.63, 4.93, 1.14], [10.59, 7.24, 9.83], [6.49, 2.5, 1.06], [5.6, 0.9, 3.08], [10.63, 9.97, 9.1], [1.66, 0.97, 2.99], [8.29, 8.22, 9.01], [7.19, 0.22, 8.63], [0.47, 6.18, 3.82], [2.8, 3.01, 9.97]], "Ta": [[4.59, 9.77, 10.59], [3.75, 0.97, 3.11], [10.67, 2.27, 6.97], [1.01, 8.79, 10.1], [10.7, 1.21, 10.08], [7.11, 4.59, 8.62], [6.69, 7.34, 4.67], [5.35, 6.16, 10.47], [7.13, 9.1, 7.91], [4.08, 9.75, 6.16], [3.99, 8.25, 2.79]], "Y": [[0.9, 4.33, 10.26], [8.59, 4.23, 5.12], [3.32, 2.36, 7.89]]}}, "density": {"method": "The volume that VASP's r²SCAN+rVV10 gave after the learned potential's quench.", "known_error": "It was 4% from the measured density (root mean square) in 45 oxide glasses and dense films.", "g_per_cm3": 8.52}, "thermal_conductivity": {"method": "Calculated by the harmonic theory of Allen and Feldman, in r²SCAN+rVV10 without spin, by our plane-wave PAW DFT code. That relaxed the cell's atoms again at its volume, to 0.003 eV/Å, and found its force constants by perturbation theory, at 500 eV and Γ. They were interpolated to 4×4×4 wavevectors, with the long-ranged forces of the Born charges. A mode's diffusivity sums its couplings to the others by the heat flux, and we gave that sum's delta function a Gaussian's standard deviation of 1.1 meV, which is four spacings of the lower half of the modes. The modes have Bose–Einstein statistics, and the structure is frozen at every temperature. Anharmonicity, the long free paths of sound waves, any electrons' heat and a film's interfaces are left out.", "known_error": "It usually reads low, and it failed its check on films. For about 55 bulk oxide glasses at room temperature, it gave a median 0.8 of the measured value, and 0.65 to 1.1 for eight in ten. About a quarter of those were measured as diffusivities, which we multiplied by our own heat capacities. For 19 oxide and nitride films the median was 0.8 too, but that range was 0.5 to 1.6, and it predicted the changes between one laboratory's films no better than assuming none. In–Zn and In–Ga–Zn oxides read 0.45 to 0.75, and no oxide of Hf or Zr could be checked. Other temperatures are nearly unchecked, and the cold values can be much lower still, as Si₃N₄'s was at 100 K.", "at_300_k_w_per_m_k": 0.805, "along_x_y_and_z_at_300_k_w_per_m_k": [0.777, 0.766, 0.872], "by_temperature_w_per_m_k": {"100 K": 0.404, "150 K": 0.552, "200 K": 0.664, "250 K": 0.746, "300 K": 0.805, "400 K": 0.881, "500 K": 0.924, "600 K": 0.95}}, "dielectric_response": {"method": "Perturbation theory in r²SCAN+rVV10 by our DFT code, on a shifted 2×2×2 mesh, with the ions' part from the harmonic modes at Γ. One soft mode can dominate that part in a cell.", "known_error": "These weren't themselves checked against measurements. In 356 oxide cells both constants were a median 2% above those of a method in VASP, whose static constant erred by about 25% against measured oxides. That one was 1.6 to 1.8 times too high for five of nine films with much La or Zr, and only 0.4 to 0.6 of the four highest measured constants, those of Nb₂O₅, SrTa₂O₆, LaLuO₃ and a bismuth borate.", "electronic_dielectric_constant": 4.39, "static_dielectric_constant": 18.6, "mean_born_charges_e": {"Hf": 5.16, "O": -2.5, "Ta": 5.91, "Y": 4.07}}, "run_times": ["r²SCAN+rVV10 relaxation, perturbation theory with a field and Allen–Feldman sums in our DFT code (97 atoms): 655 s on 16 vCPUs (AMD EPYC)."]}